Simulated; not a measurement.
{"material": "amorphous SiO₂/largely crystalline HfO₂ with an oxide layer of Ti, at 3.6×10¹⁴ cations/cm²", "family": "thinner and thicker dipole layers between amorphous silica and largely crystalline hafnia", "design": {"dopant": "Ti", "codopant": null, "share": 50, "cations": 4}, "added_cations_1e14_per_cm2": {"Ti": 3.63}, "method": "Learned potentials made this structure. NEP89 quenched the two films, and PET-MAD relaxed them, and then, with every mass set to 25 u, melted the middle of the stack at 5000 K, held it at 3200 K for 4.5 ps, cooled it to 1400 K in 9 ps and then to 100 K, and relaxed it. r²SCAN at 500 eV (PAW, Γ point, dipole correction) then relaxed it for up to 12 steps, towards 0.12 eV/Å. Atoms tagged 0 stayed where the potentials put them, and those tagged 2 moved as one body. The undoped stacks' and crystalline oxides' values were calculated beforehand in the DFT code, with the same PAW files. A threshold shift is the vacuum step of a blank, which is the same stack with a layer of HfO₂, less this stack's. The blank's layer has as many cations as this one. What HSE06 adds to the blank is taken from a blank with eight. No cell was tested for whether bonds still join the silica to the hafnia.", "check_against_measurements": "At this dose the method failed its check. With La, Al and Y, mean shifts from the blank were 0.165 V off, where predicting no shift gives 0.166, though the three came out in the measured order. From the stack with no layer, which wasn't the check's zero, they were 0.05 V off. The measured values were interpolated or scaled from other doses, and the other elements and quantities are unchecked at this one. Measured with Ti alone, in other stacks: about +0.25 V for 1 nm of its oxide (Maeng et al., Applied Physics Letters 96, 082905, 2010).", "limits": "There is no silicon channel, gate metal or fixed charge, and the layer was put at the interface by hand. The potentials have no explicit long-range electrostatics. PET-MAD's energies favour large dipoles more than r²SCAN's do, so it probably exaggerates differences between layers. The slab's free faces can set its gap. The melt's height is fixed by an assumed volume for each oxide, which the added thickness mostly repeats.", "note": "This is one small glass. Its step scatters from glass to glass by 0.6 to 1.2 V, depending on the layer, so only the mean of many is a prediction. A state's shares are as the DFT code divides it among the atoms, and another division would give other shares.", "zero_of_the_shifts": "The blank only adds HfO₂ to HfO₂, which should shift nothing, yet its vacuum step lies 0.21 ± 0.05 V from that of the stack with no layer, for an unknown cause. So the zero of these shifts is unsure by about that much, and those from the blank were mostly more negative than the measured ones. This layer's mean shift is negative from the blank and positive from the stack with no layer, so the calculation doesn't show which way it moves a threshold.", "threshold_shift_of_all_cells_V": {"mean": -0.083, "standard_error": 0.065, "cells": 126, "mean_from_the_stack_with_no_layer": 0.122}, "r2SCAN": {"vacuum_step_hafnia_less_silica_eV": -1.658, "slab_gap_eV": 2.941, "highest_filled_state_shares": {"O": 0.94, "Si": 0.0, "Hf": 0.04, "Ti": 0.01}, "lowest_empty_state_shares": {"O": 0.19, "Si": 0.0, "Hf": 0.06, "Ti": 0.75}, "threshold_shift_V": 0.998, "largest_force_left_eV_per_angstrom": 0.165, "dopants": {"Ti": {"effective_coordination_number": 4.53, "oxygen_bond_angstrom": 1.899, "share_of_its_oxygens_on_Si": 0.17, "share_of_its_oxygens_on_Hf": 0.89}}, "Si_O_Si_bridges": 44, "oxygens_on_one_Si": 8, "O_O_bonds": 0}, "structure_from_the_learned_potentials": {"cell_angstrom": [10.5, 10.5, 28.0], "elements": "O O Si O O Si O O O O Si Si O Si O O Si Si Si O Si O O O Si Si O O O O Si Si O O O O Si O O O O O Si O Si Si O Si O O O O Si O O O O O O O O Si O Si Si Si O O Si O O O O O Hf O O O O O O Hf Hf Hf Hf O Hf Hf O O O O O O O Hf O Hf O O O O O O Hf O Hf Hf O O Hf O Hf O O O O O Hf Hf Hf O O Hf O O O Hf O O O Hf Hf O O Hf O O O O Hf Hf O O O Ti Ti O O O O O O Ti O Ti", "tags": "100111001101111001110010100101000110100000010100001100010110011111110101211221212111122111112222212112211222112221221111111122221112212212112222111111111111", "positions_angstrom": [[3.439, 5.758, 10.113], [4.109, 6.675, 7.547], [1.584, 4.051, 8.07], [9.056, 9.848, 12.226], [6.551, 10.086, 12.534], [1.911, 5.437, 10.557], [2.352, 7.379, 5.794], [8.678, 5.124, 7.687], [4.708, 2.229, 9.967], [8.992, 3.59, 9.812], [1.629, 8.667, 6.514], [6.988, 6.658, 11.822], [0.249, 8.956, 10.59], [1.379, 8.154, 9.723], [4.613, 10.206, 10.528], [1.655, 8.47, 8.14], [7.398, 9.168, 8.603], [2.98, 0.154, 14.251], [7.669, 9.516, 11.495], [5.073, 4.227, 11.406], [3.836, 0.393, 6.372], [2.869, 3.189, 7.602], [2.387, 1.628, 14.649], [0.127, 3.354, 7.906], [3.098, 9.944, 11.141], [7.943, 5.652, 6.323], [7.91, 9.407, 5.503], [10.03, 7.197, 12.53], [6.96, 10.434, 7.683], [2.695, 8.469, 10.642], [5.672, 6.67, 7.967], [6.789, 10.482, 6.062], [5.194, 10.15, 5.822], [2.459, 0.635, 10.167], [10.28, 10.409, 16.576], [5.534, 3.272, 6.728], [10.285, 8.783, 12.159], [0.074, 8.82, 6.026], [6.182, 8.06, 8.662], [6.534, 6.389, 6.635], [7.602, 4.289, 5.451], [2.514, 9.981, 6.12], [3.943, 3.288, 6.373], [2.833, 10.308, 12.667], [9.007, 8.393, 6.229], [5.822, 0.622, 13.535], [3.984, 0.674, 7.977], [2.973, 6.073, 6.541], [8.116, 2.613, 7.354], [3.692, 1.853, 5.618], [1.585, 5.382, 12.143], [1.62, 4.103, 9.706], [9.042, 3.619, 8.202], [3.614, 4.779, 5.718], [7.008, 1.477, 5.418], [5.512, 6.723, 11.19], [8.846, 6.849, 5.676], [1.014, 6.601, 9.873], [7.712, 5.277, 11.381], [8.65, 8.45, 7.827], [5.913, 5.393, 8.935], [3.966, 0.876, 9.542], [9.018, 3.396, 12.571], [8.216, 3.749, 11.204], [5.487, 2.682, 11.306], [4.98, 5.461, 10.36], [6.857, 6.927, 13.379], [7.07, 2.615, 11.089], [7.038, 2.917, 6.188], [7.615, 10.016, 9.968], [1.665, 5.462, 7.292], [5.195, 1.872, 12.691], [0.653, 5.904, 22.576], [1.907, 9.764, 18.662], [3.183, 4.295, 18.312], [8.293, 7.645, 20.567], [5.572, 0.65, 20.762], [4.881, 0.47, 17.002], [8.337, 2.393, 22.522], [4.393, 9.368, 18.932], [0.647, 2.404, 22.581], [8.433, 7.814, 18.409], [0.557, 8.8, 15.368], [7.935, 7.22, 14.954], [1.05, 2.674, 15.674], [0.646, 9.406, 22.582], [7.045, 4.144, 22.149], [0.463, 5.901, 17.088], [9.17, 7.112, 16.666], [1.122, 7.887, 17.242], [6.484, 7.398, 18.385], [4.501, 5.714, 18.895], [8.293, 4.142, 20.564], [8.337, 9.39, 22.527], [5.572, 4.149, 20.759], [1.795, 7.655, 22.153], [0.322, 0.652, 20.765], [3.435, 0.693, 18.353], [3.043, 7.661, 20.566], [1.768, 1.643, 17.531], [0.491, 4.03, 14.301], [8.293, 0.641, 20.569], [5.572, 7.653, 20.761], [9.841, 2.275, 18.924], [6.18, 2.919, 16.297], [0.32, 7.654, 20.766], [4.457, 2.4, 21.048], [7.043, 7.645, 22.152], [7.685, 2.104, 17.253], [3.901, 7.594, 17.188], [1.793, 0.654, 22.156], [8.342, 5.889, 22.522], [9.708, 2.399, 21.05], [9.596, 9.371, 18.969], [5.896, 2.398, 22.576], [3.088, 9.406, 22.526], [9.761, 4.191, 16.74], [9.609, 1.998, 15.186], [8.657, 3.82, 18.299], [8.384, 0.35, 15.88], [0.286, 0.459, 18.434], [6.173, 7.162, 15.981], [1.826, 4.27, 16.763], [5.471, 8.995, 17.248], [3.044, 4.152, 20.563], [3.094, 5.904, 22.517], [3.091, 2.408, 22.525], [9.71, 5.898, 21.05], [0.876, 6.723, 15.022], [6.796, 1.108, 14.783], [9.036, 5.592, 14.321], [9.706, 9.401, 21.053], [7.042, 0.644, 22.153], [7.464, 9.512, 17.19], [5.9, 5.898, 22.573], [4.46, 5.901, 21.044], [9.481, 5.86, 18.828], [0.322, 4.149, 20.765], [4.108, 2.52, 18.889], [2.352, 9.64, 15.348], [1.798, 4.152, 22.151], [4.456, 9.402, 21.052], [5.895, 9.398, 22.58], [3.043, 0.658, 20.57], [6.93, 4.63, 17.55], [2.576, 7.86, 18.426], [0.359, 5.826, 13.485], [4.609, 10.469, 14.381], [7.196, 3.746, 14.914], [7.74, 7.926, 11.197], [0.682, 9.209, 13.428], [4.613, 4.305, 16.747], [8.794, 9.084, 14.882], [5.608, 5.957, 17.383], [1.907, 6.01, 18.59], [8.992, 3.688, 14.36]]}, "structure_after_r2SCAN": {"cell_angstrom": [10.5, 10.5, 28.0], "elements": "O O Si O O Si O O O O Si Si O Si O O Si Si Si O Si O O O Si Si O O O O Si Si O O O O Si O O O O O Si O Si Si O Si O O O O Si O O O O O O O O Si O Si Si Si O O Si O O O O O Hf O O O O O O Hf Hf Hf Hf O Hf Hf O O O O O O O Hf O Hf O O O O O O Hf O Hf Hf O O Hf O Hf O O O O O Hf Hf Hf O O Hf O O O Hf O O O Hf Hf O O Hf O O O O Hf Hf O O O Ti Ti O O O O O O Ti O Ti", "tags": "100111001101111001110010100101000110100000010100001100010110011111110101211221212111122111112222212112211222112221221111111122221112212212112222111111111111", "positions_angstrom": [[3.591, 5.68, 10.126], [4.109, 6.675, 7.547], [1.584, 4.051, 8.07], [9.267, 9.775, 12.253], [6.763, 9.948, 12.465], [2.054, 5.397, 10.482], [2.352, 7.379, 5.794], [8.678, 5.124, 7.687], [5.083, 1.998, 10.015], [9.037, 3.53, 9.791], [1.629, 8.667, 6.514], [7.205, 6.575, 11.833], [0.393, 8.781, 10.694], [1.479, 8.082, 9.709], [4.892, 9.928, 10.293], [1.655, 8.47, 8.14], [7.398, 9.168, 8.603], [3.477, -0.109, 14.203], [7.915, 9.417, 11.456], [5.234, 4.077, 11.375], [3.836, 0.393, 6.372], [2.869, 3.189, 7.602], [2.811, 1.356, 14.5], [0.127, 3.354, 7.906], [3.463, 9.702, 11.09], [7.943, 5.652, 6.323], [7.91, 9.407, 5.503], [10.121, 7.228, 12.927], [6.96, 10.434, 7.683], [2.854, 8.32, 10.549], [5.672, 6.67, 7.967], [6.789, 10.482, 6.062], [5.194, 10.15, 5.822], [2.789, 0.531, 10.352], [10.988, 10.325, 16.457], [5.534, 3.272, 6.728], [10.518, 8.729, 12.289], [0.074, 8.82, 6.026], [6.182, 8.06, 8.662], [6.534, 6.389, 6.635], [7.602, 4.289, 5.451], [2.514, 9.981, 6.12], [3.943, 3.288, 6.373], [3.49, 9.874, 12.667], [9.007, 8.393, 6.229], [6.236, 0.498, 13.563], [3.984, 0.674, 7.977], [2.973, 6.073, 6.541], [8.116, 2.613, 7.354], [3.692, 1.853, 5.618], [1.798, 5.424, 12.067], [1.691, 4.051, 9.703], [9.042, 3.619, 8.202], [3.614, 4.779, 5.718], [7.008, 1.477, 5.418], [5.692, 6.587, 11.289], [8.846, 6.849, 5.676], [1.131, 6.52, 9.789], [7.917, 5.183, 11.429], [8.65, 8.45, 7.827], [5.913, 5.393, 8.935], [4.215, 0.738, 9.541], [9.462, 3.346, 12.493], [8.456, 3.676, 11.262], [5.739, 2.551, 11.384], [5.122, 5.374, 10.405], [7.216, 6.824, 13.398], [7.336, 2.524, 11.32], [7.038, 2.917, 6.188], [7.793, 9.966, 9.953], [1.665, 5.462, 7.292], [5.479, 1.737, 12.782], [1.588, 5.728, 22.407], [2.799, 9.594, 18.5], [3.986, 4.134, 18.156], [9.228, 7.469, 20.398], [6.507, 0.474, 20.593], [5.829, 0.499, 16.918], [9.272, 2.217, 22.353], [5.329, 9.272, 18.77], [1.582, 2.228, 22.412], [9.257, 7.68, 18.25], [1.075, 8.59, 15.313], [8.656, 7.114, 14.668], [1.649, 2.524, 15.594], [1.58, 9.23, 22.413], [7.98, 3.968, 21.98], [1.238, 5.717, 17.004], [9.996, 7.111, 16.452], [1.896, 7.687, 17.146], [7.319, 7.201, 18.255], [5.333, 5.54, 18.745], [9.228, 3.966, 20.395], [9.272, 9.214, 22.359], [6.507, 3.973, 20.59], [2.73, 7.479, 21.984], [1.257, 0.476, 20.596], [4.302, 0.552, 18.224], [3.978, 7.485, 20.397], [2.63, 1.487, 17.408], [1.077, 3.851, 14.199], [9.228, 0.465, 20.4], [6.507, 7.476, 20.592], [10.713, 2.102, 18.759], [6.746, 2.581, 16.423], [1.255, 7.478, 20.597], [5.392, 2.224, 20.879], [7.978, 7.469, 21.983], [8.422, 1.915, 17.243], [4.716, 7.46, 17.081], [2.728, 0.478, 21.987], [9.277, 5.713, 22.353], [10.643, 2.223, 20.882], [10.517, 9.17, 18.818], [6.831, 2.222, 22.407], [4.023, 9.23, 22.358], [10.525, 3.965, 16.629], [10.205, 1.835, 15.06], [9.408, 3.596, 18.172], [9.038, 0.255, 15.814], [1.145, 0.283, 18.279], [6.986, 7.089, 15.902], [2.564, 4.084, 16.638], [6.339, 8.835, 17.108], [3.979, 3.976, 20.394], [4.028, 5.728, 22.348], [4.026, 2.231, 22.356], [10.645, 5.722, 20.881], [1.545, 6.499, 14.939], [7.382, 0.858, 14.702], [9.547, 5.321, 14.399], [10.641, 9.225, 20.885], [7.977, 0.468, 21.984], [8.269, 9.4, 17.237], [6.835, 5.722, 22.404], [5.395, 5.725, 20.876], [10.314, 5.71, 18.636], [1.257, 3.973, 20.596], [5.044, 2.381, 18.699], [2.884, 9.36, 15.286], [2.733, 3.976, 21.982], [5.391, 9.226, 20.883], [6.83, 9.221, 22.411], [3.978, 0.482, 20.401], [7.656, 4.406, 17.498], [3.374, 7.681, 18.279], [0.8, 5.592, 13.563], [5.091, 10.355, 14.503], [7.738, 3.381, 14.926], [7.948, 7.825, 11.149], [1.099, 9.199, 13.383], [5.348, 4.154, 16.603], [9.356, 9.034, 14.84], [6.423, 5.797, 17.233], [2.737, 5.821, 18.461], [9.445, 3.435, 14.309]]}, "run_times": ["melt and quench of 2 cells with the learned potential PET-MAD, 64 runs (156 atoms): 2,020 to 5,730 s each on 4 vCPUs (AMD EPYC, Intel Xeon).", "r²SCAN relaxation, 128 runs (156 atoms): 102 to 724 s each on 16 vCPUs (AMD EPYC, Intel Xeon).", "HSE06 single point, 4 runs (156 atoms): 364 to 575 s each on 16 vCPUs (AMD EPYC)."]}